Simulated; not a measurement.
{"step": "CH2C(O)CHCC(CC)CC* → CH2C(O)CHCC(C)CC* + C*", "face": "Ru(10-11)", "about": "Part of a network of reactions for the thermal atomic layer deposition of Ru on itself. The slab was cut from the crystal at rev-vdW-DF2's lattice (a = 2.711, c = 4.276 Å), and is 6.5 Å thick, with its lowest 50% of atoms held. In rev-vdW-DF2 its surface energy is 10% above that of the lowest face that was tried, (0001). In rev-vdW-DF2's tests of this slab with Cl, CO and an adatom, a finer k-mesh than the energies' moved an energy of adsorption by up to 0.02 eV (1.0%), a wider cell (where the site was the same) by 0.008 eV (0.4%), and more held layers by 0.09 eV (4.8%), where the percentages are of those energies' mean size.", "method": "Plane-wave PAW DFT in our DFT code. rev-vdW-DF2 made the structures and vibrations, from starts that learned potentials proposed, and r²SCAN+rVV10, optB88-vdW and RPBE are single points on those structures. optB88-vdW is close kin to rev-vdW-DF2, so their agreement shows little, and RPBE has no dispersion, so it binds large fragments too weakly. A star marks what is adsorbed. Each fragment is alone in its cell on a clean face, where a film that grows is crowded and rough. Energies are electronic, with no zero-point energy unless they say so. The slab is Ru96, with its lowest 48 atoms held, in a cell of 1.59 nm² by 22.5 Å, with a dipole correction. Its k-mesh is 2×2 shifted for structures and 2×2 shifted for energies, which are extrapolated from a Gaussian smearing of 0.2 eV. Each energy had a search for lower electronic states. rev-vdW-DF2's also tested for a magnet, and the other methods have spin only where it found one. Wavenumbers are with the slab held still, so by the reduced mass the stretch of a bond to one of its atoms is too low, by up to about half where that atom is much the lighter. Reactants and products are each at their lowest found, and apart, from runs that aren't among those timed here. Atoms count as bonded within 1.22 times the sum of their covalent radii plus 0.1 Å, and hollows of different stacking aren't told apart.", "search": "The learned potential PET-MAD began 18 scans and 40 guesses with the bonds half made, and refined the lowest, which it also tried at 24 other places. Another learned potential climbed from 32 copies of the lowest tops. DFT tried 2 of the lowest paths, and a lower one may exist. Moves between sites and conformers are taken to be faster than the step. One calculator jumped between all these structures, which is the likely cause of any warning on its trajectory's energy.", "known_errors": ["Against 15 barriers of small molecules on Ru, Rh, Ir and NiAl, derived from measurements (three are those of functionals that match molecular beams, one of them RPBE), the mean absolute error was 0.41 eV (46% of the mean size) in rev-vdW-DF2, 0.50 (55%) in r²SCAN+rVV10, 0.35 (39%) in optB88-vdW and 0.16 (18%) in RPBE. On average rev-vdW-DF2 put the 7 from the gas 0.56 eV (77%) too low, the 5 splittings on the surface 0.29 eV (31%) too low and the 3 recombinations 0.28 eV (22%) too high. In rev-vdW-DF2, 29 differences between them of over 0.2 eV (0.87 on average) were 58% off, and 86% had the right sign. So rev-vdW-DF2 missed our pass mark (0.2 eV and 25%, with differences under 50% off and 85% right in sign). RPBE met it. Trends between faces are barely tested. No measured case had a halogen, a precursor or a large ligand, or was on Mo or a silicide.", "A random 162 steps were searched again on PET-MAD alone, about three times as hard and from another seed. In rev-vdW-DF2 its top was over 0.1 eV lower (about 14% of a typical barrier) in 24, and that much higher in 11. Only 10 of the lower ones were converged saddles that lead to the products, and those were at most 0.5 eV lower.", "As a test of the program alone, VASP made r²SCAN+rVV10 single points on the same structures for 1099 steps of smaller fragments without spin. Its barriers differed from our DFT code's by a mean 0.004 eV (0.6% of their mean size), and by at most 0.03."], "outcome": "The top is a saddle that was converged on DFT's forces, with a negative curvature along its mode. DFT relaxations from its two sides gave the structures before and after it. Those could stop at 0.05 eV/Å, so either may be a shelf and no true minimum.", "top_above_the_reactants_eV": {"rev-vdW-DF2": 0.99, "r²SCAN+rVV10": 1.07, "optB88-vdW": 1.05, "RPBE": 0.91, "range": "0.16 eV, 16% of their mean size (0.08 eV without RPBE)"}, "reaction_energy_eV": {"rev-vdW-DF2": -0.7, "r²SCAN+rVV10": -0.78, "optB88-vdW": -0.64, "RPBE": -0.69, "range": "0.14 eV, 20% of their mean size (0.14 eV without RPBE)", "signs": "agree"}, "rates": {"about": "By transition-state theory, at kT/h over the highest in free energy of the top and the two sides, with no tunnelling, diffusion or count of equivalent paths. Where two fragments meet, a constant is per site, and is to be multiplied by both coverages. The adsorbate's atoms vibrate harmonically on a rigid slab, with imaginary modes and those under 50 cm⁻¹ raised to that, which understates the entropy of what is loosely bound.", "°C": [200, 300, 400], "forward": {"rev-vdW-DF2_zero_point_change_to_the_top_eV": -0.08, "rev-vdW-DF2_prefactor_over_the_top_at_300_°C_per_s": "6.2e+12", "log10_rate_constant_per_s": {"rev-vdW-DF2": [3.0, 4.8, 6.0], "r²SCAN+rVV10": [2.2, 4.1, 5.4], "optB88-vdW": [2.4, 4.3, 5.6], "RPBE": [3.9, 5.5, 6.6], "range": [1.7, 1.4, 1.2], "range_without_RPBE": [0.8, 0.7, 0.6]}}, "backward": {"rev-vdW-DF2_zero_point_change_to_the_top_eV": -0.03, "rev-vdW-DF2_prefactor_over_the_top_at_300_°C_per_s": "4.3e+12", "log10_rate_constant_per_s": {"rev-vdW-DF2": [-5.1, -2.0, 0.2], "r²SCAN+rVV10": [-6.7, -3.3, -0.9], "optB88-vdW": [-5.0, -1.9, 0.3], "RPBE": [-4.1, -1.1, 0.9], "range": [2.6, 2.2, 1.8], "range_without_RPBE": [1.7, 1.4, 1.2]}}}, "in_rev-vdW-DF2": {"apart": {"CH2C(O)CHCC(CC)CC*": "C to 3 Ru (×2); C to 2 Ru (×3); C to 1 Ru (×4); O to 2 Ru", "C*": "C to 5 Ru", "CH2C(O)CHCC(C)CC*": "C to 2 Ru (×3); C to 1 Ru (×4); C to 4 Ru; O to 2 Ru"}, "along_the_path": {"before": {"eV_against_the_top_on_the_structures_mesh": -0.52, "parting_C4–C5_Å": 1.42, "bonded": "C to 4 Ru (×2); C to 2 Ru (×3); C to 1 Ru (×4); O to 2 Ru"}, "top": {"eV_against_the_top_on_the_structures_mesh": 0.0, "parting_C4–C5_Å": 1.85, "bonded": "C to 4 Ru (×2); C to 2 Ru (×3); C to 1 Ru (×4); O to 2 Ru"}, "after": {"eV_against_the_top_on_the_structures_mesh": -1.1, "parting_C4–C5_Å": 2.83, "bonded": "C to 2 Ru (×3); C to 1 Ru (×4); C to 4 Ru; C to 5 Ru; O to 2 Ru"}}, "at_the_top": {"bonds_to_the_slab_Å": {"C1–Ru(s)": [2.07, 2.09, 2.34, 2.35], "C2–Ru(s)": [2.05, 2.2], "C3–Ru(s)": [2.17], "C4–Ru(s)": [1.96, 2.03], "C5–Ru(s)": [2.03, 2.08, 2.16, 2.17], "C6–Ru(s)": [2.06, 2.2], "C7–Ru(s)": [2.24], "C9–Ru(s)": [2.37], "C10–Ru(s)": [2.24], "O13–Ru(s)": [2.09, 2.14]}, "own_bonds_Å": {"C1–C2": 1.39, "C2–C3": 1.47, "C3–C4": 1.51, "C4–C5": 1.85, "C3–C6": 1.48, "C6–C7": 1.46, "C7–C9": 1.46, "C9–C10": 1.45, "C9–O13": 1.37}, "bader_charge_e": -2.49, "bader_charges_e": {"C1": -0.45, "C2": -0.28, "C3": 0.0, "C4": -0.31, "C5": -0.57, "C6": -0.24, "C7": -0.1, "C9": 0.46, "C10": -0.14, "O13": -1.01}, "work_function_eV": {"clean": 5.2, "with_it": 4.98}, "d_band_centre_of_the_bonded_atoms_when_clean_eV": -1.38, "largest_move_of_a_slab_atom_Å": 0.16, "wavenumbers_cm-1": "458i 151 199 260 284 315 339 353 376 391 411 437 440 451 481 503 539 546 551 583 612 666 681 770 817 856 910 952 970 996 1125 1188 1229 1309 1314 1404 2974 3037 3071", "structure_Å": "C1 0.00 0.00 0.99; C2 -0.88 -0.95 1.50; C3 -0.88 -2.40 1.71; C4 -2.18 -3.02 1.26; C5 -3.49 -4.25 0.85; C6 0.42 -3.10 1.58; C7 1.76 -2.84 2.10; H8 1.97 -2.07 2.85; C9 2.71 -3.91 1.85; C10 4.15 -3.92 1.99; H11 4.59 -3.03 2.45; H12 4.55 -4.86 2.41; O13 2.15 -5.12 1.51; Ru(s) 1.69 0.13 -0.20; Ru(s) -0.07 -2.00 -0.26; Ru(s) -0.30 1.85 0.07; Ru(s) -2.15 -0.19 0.08; Ru(s) -1.78 -4.12 -0.31; Ru(s) -3.73 -2.37 0.13; Ru(s) -3.50 -6.13 -0.21; Ru(s) -5.50 -4.45 0.09; Ru(s) 0.72 -4.51 0.11; Ru(s) 2.57 -2.35 0.08; Ru(s) 4.59 -4.03 -0.20; Ru(s) 2.84 -6.14 -0.24"}}, "notes": ["Whatever has over nine atoms other than H is in a wider cell than the rest. Each energy is taken against its own cell's clean slab."], "run_times": ["a search for a fragment's poses with the learned potential PET-MAD (109 atoms): 1,255 s on 16 vCPUs (Intel Xeon).", "a search for a step's saddles with the learned potential PET-MAD (109 atoms): 1,133 s on 16 vCPUs (AMD EPYC).", "rev-vdW-DF2 search for a saddle and its ends in our DFT code, with the learned potential PET-MAD choosing the steps (109 atoms): 1,132 s on 16 vCPUs (AMD EPYC).", "rev-vdW-DF2 relaxation of a slab in our DFT code (96 atoms): 107 s on 16 vCPUs (Intel Xeon).", "rev-vdW-DF2 single point on a slab in our DFT code, with a search for lower electronic states, 3 runs (96 to 109 atoms): 80 to 923 s each on 16 vCPUs (AMD EPYC, Intel Xeon).", "r²SCAN+rVV10 single point on a slab in our DFT code, with a search for lower electronic states, 2 runs (96 to 109 atoms): 357 to 632 s each on 16 vCPUs (Intel Xeon).", "optB88-vdW single point on a slab in our DFT code, with a search for lower electronic states, 2 runs (96 to 109 atoms): 49 to 118 s each on 16 vCPUs (AMD EPYC, Intel Xeon).", "RPBE single point on a slab in our DFT code, with a search for lower electronic states, 2 runs (96 to 109 atoms): 49 to 161 s each on 16 vCPUs (AMD EPYC, Intel Xeon).", "searches for saddles and their ends with a learned potential, and not DFT (109 atoms): 22 s on one shared H100.", "rev-vdW-DF2 force constants of an adsorbate by finite differences in our DFT code, 3 runs (109 atoms): 722 to 2,531 s each on 16 vCPUs (AMD EPYC, Intel Xeon)."]}